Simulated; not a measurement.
{"material": "amorphous SiO₂/largely crystalline HfO₂ with an oxide layer of 75% Ta and 25% Lu", "family": "dipole layers between amorphous silica and largely crystalline hafnia", "design": {"dopant": "Lu", "codopant": "Ta", "share": 75}, "added_cations_1e14_per_cm2": {"Lu": 1.81, "Ta": 5.44}, "method": "Learned potentials made this structure. NEP89 quenched the two films, and PET-MAD relaxed them, and then, with every mass set to 25 u, melted the middle of the stack at 5000 K, held it at 3200 K for 4.5 ps, cooled it to 1400 K in 9 ps and then to 100 K, and relaxed it. r²SCAN at 500 eV (PAW, Γ point, dipole correction) then relaxed it for up to 12 steps, towards 0.12 eV/Å. Atoms tagged 0 stayed where the potentials put them, and those tagged 2 moved as one body. The undoped stacks' and crystalline oxides' values were calculated beforehand in the DFT code, with the same PAW files. A threshold shift is the vacuum step of a blank, which is the same stack with a layer of HfO₂, less this stack's.", "check_against_measurements": "This method missed its check: for six elements, differences between mean shifts were 0.32 V off, where 0.25 was allowed and predicting no change gives 0.44. That supports a large change's direction, and not its size. The other quantities are unchecked. No measured shift was compared for Lu.", "limits": "There is no silicon channel, gate metal or fixed charge, and the layer was put at the interface by hand. The potentials have no explicit long-range electrostatics. PET-MAD's energies favour large dipoles more than r²SCAN's do, so it probably exaggerates differences between layers. The slab's free faces can set its gap. The melt's height is fixed by an assumed volume for each oxide, which the added thickness mostly repeats.", "note": "This is one small glass. Its step scatters from glass to glass by 0.6 to 1.2 V, depending on the layer, so only the mean of many is a prediction. A state's shares are as the DFT code divides it among the atoms, and another division would give other shares.", "zero_of_the_shifts": "The blank only adds HfO₂ to HfO₂, which should shift nothing, yet its vacuum step lies 0.26 ± 0.05 V from that of the stack with no layer, for an unknown cause. So the zero of these shifts is unsure by about that much, and those from the blank were mostly more negative than the measured ones.", "threshold_shift_of_all_cells_V": {"mean": 0.035, "standard_error": 0.078, "cells": 127, "mean_from_the_stack_with_no_layer": 0.296}, "r2SCAN": {"vacuum_step_hafnia_less_silica_eV": 0.492, "slab_gap_eV": 2.545, "highest_filled_state_shares": {"O": 0.95, "Si": 0.0, "Hf": 0.03, "Ta": 0.02, "Lu": 0.01}, "lowest_empty_state_shares": {"O": 0.52, "Si": 0.47, "Hf": 0.0, "Ta": 0.0, "Lu": 0.0}, "threshold_shift_V": -2.398, "largest_force_left_eV_per_angstrom": 0.049, "dopants": {"Lu": {"effective_coordination_number": 5.45, "oxygen_bond_angstrom": 2.247, "share_of_its_oxygens_on_Si": 0.0, "share_of_its_oxygens_on_Hf": 0.91}, "Ta": {"effective_coordination_number": 4.95, "oxygen_bond_angstrom": 1.932, "share_of_its_oxygens_on_Si": 0.37, "share_of_its_oxygens_on_Hf": 0.57}}, "Si_O_Si_bridges": 40, "oxygens_on_one_Si": 15, "O_O_bonds": 0}, "structure_from_the_learned_potentials": {"cell_angstrom": [10.5, 10.5, 30.0], "elements": "O O O O O Si O Si O O O O Si O Si O Si O Si O O O O Si O Si Si Si O Si O O O Si O Si Si O Si Si O O Si O O Si O Si O O O O O O O Si Si O O O O Si O O O O O O Si O O Si O Hf O O O O Hf Hf O O Hf O O Hf O O Hf O Hf O O O O O Hf O Hf O O O O O O O Hf O O O Hf Hf Hf O O Hf O Hf Hf O O O Hf Hf Hf O O O O O O Hf Hf Hf O O Hf O O O O O O Hf O O O Ta O O O Lu O O O Ta O O O Ta Ta Ta Ta O O O O O Lu O", "tags": "00010111010101100110000000010110111000000010110111001100010111111011110112222121121122112121222212112222122121122112121222111122211211121111121211111111111111111111111111", "positions_angstrom": [[1.98, 3.914, 8.09], [7.871, 2.614, 8.208], [5.545, 5.747, 6.712], [7.842, 0.045, 12.384], [4.013, 0.08, 6.132], [1.945, 2.16, 11.626], [4.693, 7.789, 10.219], [2.031, 5.844, 10.922], [9.98, 6.447, 5.33], [2.42, 1.493, 13.023], [4.756, 4.007, 8.48], [6.792, 2.545, 12.766], [0.583, 4.335, 8.82], [6.838, 9.32, 10.322], [6.677, 10.415, 16.041], [0.914, 9.46, 9.07], [7.845, 2.907, 6.593], [0.824, 3.254, 12.028], [2.006, 0.027, 9.664], [8.814, 4.104, 6.072], [8.344, 1.584, 5.758], [6.611, 7.559, 8.389], [1.002, 4.284, 5.676], [5.262, 9.753, 6.748], [1.362, 9.98, 6.556], [8.335, 0.04, 6.28], [10.143, 5.045, 6.171], [2.287, 0.922, 14.56], [5.351, 8.254, 6.125], [6.04, 3.943, 12.35], [2.07, 7.379, 10.458], [2.798, 0.661, 8.384], [1.756, 5.6, 12.49], [6.923, 9.279, 11.958], [3.333, 1.573, 15.576], [9.176, 7.733, 5.969], [5.084, 4.227, 6.91], [10.095, 8.07, 7.265], [2.203, 3.553, 6.502], [0.196, 9.522, 7.621], [6.27, 3.27, 6.342], [4.989, 9.603, 8.335], [8.068, 1.628, 12.474], [9.394, 0.018, 7.535], [9.257, 1.967, 13.486], [4.168, 3.861, 10.022], [2.123, 1.965, 6.197], [3.336, 8.255, 10.981], [9.416, 0.954, 17.195], [5.522, 3.632, 10.846], [6.756, 10.362, 6.619], [8.835, 9.25, 5.351], [3.369, 8.007, 12.542], [5.504, 9.883, 15.098], [10.26, 2.956, 8.992], [2.582, 0.539, 6.784], [6.294, 7.138, 6.842], [3.074, 9.798, 10.6], [7.734, 7.048, 6.161], [3.13, 2.728, 10.629], [7.599, 7.884, 12.465], [0.613, 4.551, 13.017], [4.471, 7.275, 14.854], [3.429, 5.242, 10.389], [1.223, 1.08, 10.619], [10.331, 5.324, 7.773], [8.484, 2.004, 10.843], [0.776, 5.138, 10.158], [8.851, 2.436, 9.419], [4.934, 4.401, 13.403], [3.7, 4.014, 6.094], [5.779, 8.584, 9.342], [7.668, 9.127, 16.349], [1.823, 7.344, 23.142], [5.32, 0.66, 24.67], [0.072, 0.974, 22.843], [5.319, 3.468, 24.608], [10.476, 4.919, 18.712], [8.823, 2.093, 23.137], [5.638, 1.067, 19.236], [7.12, 5.141, 12.158], [1.82, 0.661, 24.665], [3.605, 3.49, 20.401], [1.784, 7.424, 21.022], [5.324, 8.721, 24.616], [5.324, 7.345, 23.146], [10.496, 7.486, 19.223], [2.016, 4.831, 20.224], [3.573, 10.009, 24.241], [1.536, 6.24, 17.046], [0.074, 10.011, 24.239], [8.773, 7.822, 20.97], [3.572, 0.975, 22.85], [8.823, 5.908, 24.667], [5.318, 5.907, 24.669], [7.076, 8.753, 22.664], [0.912, 4.464, 16.531], [0.072, 6.227, 22.847], [8.834, 1.285, 19.208], [5.226, 7.587, 21.079], [1.821, 5.907, 24.663], [3.572, 6.228, 22.847], [1.819, 3.468, 24.602], [7.072, 6.228, 22.854], [8.813, 6.446, 17.204], [3.566, 3.497, 22.652], [0.07, 4.757, 24.232], [5.427, 2.303, 20.959], [0.072, 8.748, 22.661], [10.017, 10.117, 19.455], [0.279, 3.63, 20.427], [3.568, 4.758, 24.233], [5.321, 2.093, 23.14], [8.902, 4.883, 20.783], [0.14, 2.119, 19.162], [7.074, 10.011, 24.245], [5.367, 4.869, 20.603], [1.821, 2.092, 23.134], [6.857, 8.719, 20.584], [1.826, 8.719, 24.611], [8.821, 3.469, 24.606], [0.067, 3.499, 22.649], [1.693, 6.438, 18.969], [3.739, 2.96, 16.963], [8.833, 6.312, 19.367], [8.782, 2.329, 20.99], [7.07, 3.502, 22.654], [7.072, 0.978, 22.856], [8.824, 8.72, 24.619], [7.174, 5.666, 14.796], [3.875, 1.997, 18.841], [7.07, 4.758, 24.238], [7.149, 3.749, 20.556], [3.41, 8.765, 20.506], [5.569, 3.616, 16.193], [8.827, 0.662, 24.667], [4.78, 5.301, 15.2], [1.924, 2.477, 21.05], [7.181, 2.471, 18.892], [7.654, 1.014, 15.298], [1.952, 9.082, 18.975], [3.581, 8.751, 22.66], [6.937, 7.382, 19.12], [8.824, 7.347, 23.147], [4.061, 4.511, 18.547], [1.824, 10.003, 21.197], [9.336, 7.395, 14.501], [0.431, 8.931, 20.595], [1.708, 2.868, 17.286], [4.986, 9.891, 20.071], [2.688, 9.84, 14.49], [0.938, 0.234, 17.841], [5.618, 6.039, 17.084], [6.014, 0.506, 17.369], [9.26, 3.488, 16.163], [9.422, 1.762, 15.46], [9.661, 5.26, 12.766], [0.76, 1.057, 15.228], [3.714, 7.141, 19.084], [9.179, 8.025, 16.235], [4.268, 8.887, 14.018], [5.285, 6.032, 18.952], [8.146, 6.263, 13.318], [7.408, 0.004, 19.895], [3.084, 4.556, 15.845], [0.095, 9.058, 16.695], [7.216, 4.972, 18.857], [5.46, 9.431, 12.566], [7.393, 4.599, 16.762], [0.73, 4.196, 14.555]]}, "structure_after_r2SCAN": {"cell_angstrom": [10.5, 10.5, 30.0], "elements": "O O O O O Si O Si O O O O Si O Si O Si O Si O O O O Si O Si Si Si O Si O O O Si O Si Si O Si Si O O Si O O Si O Si O O O O O O O Si Si O O O O Si O O O O O O Si O O Si O Hf O O O O Hf Hf O O Hf O O Hf O O Hf O Hf O O O O O Hf O Hf O O O O O O O Hf O O O Hf Hf Hf O O Hf O Hf Hf O O O Hf Hf Hf O O O O O O Hf Hf Hf O O Hf O O O O O O Hf O O O Ta O O O Lu O O O Ta O O O Ta Ta Ta Ta O O O O O Lu O", "tags": "00010111010101100110000000010110111000000010110111001100010111111011110112222121121122112121222212112222122121122112121222111122211211121111121211111111111111111111111111", "positions_angstrom": [[1.98, 3.914, 8.09], [7.871, 2.614, 8.208], [5.545, 5.747, 6.712], [7.996, 0.042, 12.38], [4.013, 0.08, 6.132], [2.187, 2.099, 11.601], [4.791, 7.798, 10.25], [2.127, 5.818, 10.91], [9.98, 6.447, 5.33], [2.761, 1.381, 12.925], [4.756, 4.007, 8.48], [7.041, 2.599, 12.781], [0.583, 4.335, 8.82], [6.96, 9.348, 10.255], [7.094, 10.308, 15.958], [0.914, 9.46, 9.07], [7.845, 2.907, 6.593], [1.15, 3.241, 12.035], [2.043, -0.006, 9.666], [8.814, 4.104, 6.072], [8.344, 1.584, 5.758], [6.611, 7.559, 8.389], [1.002, 4.284, 5.676], [5.262, 9.753, 6.748], [1.362, 9.98, 6.556], [8.335, 0.04, 6.28], [10.143, 5.045, 6.171], [2.69, 0.919, 14.494], [5.351, 8.254, 6.125], [6.324, 3.997, 12.301], [2.194, 7.354, 10.455], [2.798, 0.661, 8.384], [1.91, 5.64, 12.487], [7.135, 9.26, 11.895], [3.803, 1.599, 15.407], [9.176, 7.733, 5.969], [5.084, 4.227, 6.91], [10.095, 8.07, 7.265], [2.203, 3.553, 6.502], [0.196, 9.522, 7.621], [6.27, 3.27, 6.342], [4.989, 9.603, 8.335], [8.274, 1.616, 12.5], [9.394, 0.018, 7.535], [9.545, 1.928, 13.417], [4.321, 3.836, 10.054], [2.123, 1.965, 6.197], [3.432, 8.246, 11.019], [9.896, 0.853, 17.11], [5.72, 3.677, 10.82], [6.756, 10.362, 6.619], [8.835, 9.25, 5.351], [3.488, 8.041, 12.582], [5.941, 9.775, 14.982], [10.26, 2.956, 8.992], [2.582, 0.539, 6.784], [6.294, 7.138, 6.842], [3.134, 9.765, 10.566], [7.734, 7.048, 6.161], [3.366, 2.62, 10.584], [7.882, 7.892, 12.347], [0.9, 4.495, 13.059], [4.79, 7.232, 14.832], [3.514, 5.174, 10.416], [1.337, 1.083, 10.627], [10.331, 5.324, 7.773], [8.582, 1.956, 10.836], [0.843, 5.141, 10.148], [8.859, 2.423, 9.414], [5.246, 4.496, 13.359], [3.7, 4.014, 6.094], [5.833, 8.613, 9.351], [8.105, 9.043, 16.286], [2.38, 7.194, 23.046], [5.877, 0.511, 24.574], [0.629, 0.824, 22.747], [5.876, 3.318, 24.512], [11.007, 4.764, 18.596], [9.38, 1.944, 23.041], [6.163, 0.936, 19.166], [7.428, 5.156, 12.032], [2.377, 0.511, 24.569], [4.144, 3.361, 20.326], [2.349, 7.296, 20.925], [5.881, 8.571, 24.52], [5.881, 7.195, 23.05], [11.054, 7.339, 19.152], [2.544, 4.696, 20.13], [4.13, 9.859, 24.145], [2.016, 6.166, 16.975], [0.631, 9.861, 24.143], [9.326, 7.685, 20.878], [4.129, 0.825, 22.754], [9.38, 5.758, 24.571], [5.875, 5.757, 24.573], [7.634, 8.603, 22.568], [1.392, 4.361, 16.546], [0.629, 6.077, 22.751], [9.356, 1.149, 19.127], [5.779, 7.416, 20.948], [2.378, 5.757, 24.567], [4.129, 6.078, 22.751], [2.376, 3.318, 24.506], [7.629, 6.079, 22.758], [9.328, 6.366, 17.094], [4.123, 3.347, 22.556], [0.627, 4.607, 24.136], [5.975, 2.17, 20.869], [0.629, 8.598, 22.565], [10.55, 9.982, 19.39], [0.828, 3.479, 20.331], [4.126, 4.608, 24.137], [5.878, 1.943, 23.044], [9.454, 4.75, 20.683], [0.677, 1.961, 19.079], [7.631, 9.861, 24.149], [5.922, 4.745, 20.546], [2.378, 1.943, 23.038], [7.405, 8.589, 20.496], [2.383, 8.569, 24.515], [9.378, 3.319, 24.51], [0.624, 3.349, 22.553], [2.268, 6.33, 18.884], [4.252, 2.861, 16.898], [9.384, 6.183, 19.275], [9.321, 2.186, 20.895], [7.628, 3.352, 22.558], [7.63, 0.828, 22.76], [9.381, 8.57, 24.523], [7.527, 5.678, 14.708], [4.416, 1.89, 18.758], [7.628, 4.608, 24.142], [7.695, 3.613, 20.469], [3.951, 8.654, 20.425], [6.04, 3.577, 16.095], [9.384, 0.512, 24.571], [5.188, 5.282, 15.214], [2.478, 2.342, 20.949], [7.705, 2.331, 18.807], [8.056, 0.936, 15.256], [2.475, 8.961, 18.883], [4.138, 8.601, 22.564], [7.503, 7.264, 19.035], [9.381, 7.197, 23.051], [4.602, 4.422, 18.496], [2.37, 9.873, 21.11], [9.697, 7.403, 14.354], [0.972, 8.79, 20.516], [2.241, 2.765, 17.257], [5.541, 9.771, 20.045], [3.053, 9.828, 14.569], [1.456, 0.108, 17.789], [6.116, 5.993, 17.046], [6.386, 0.394, 17.265], [9.688, 3.4, 16.13], [9.828, 1.694, 15.401], [9.908, 5.106, 12.855], [1.169, 1.08, 15.114], [4.249, 7.059, 18.986], [9.63, 7.96, 16.125], [4.57, 8.834, 14.008], [5.827, 5.943, 18.943], [8.461, 6.265, 13.232], [7.939, -0.157, 19.735], [3.537, 4.483, 15.85], [0.551, 8.976, 16.585], [7.744, 4.85, 18.779], [5.653, 9.341, 12.476], [7.854, 4.562, 16.676], [1.148, 4.099, 14.562]]}, "run_times": ["melt and quench of 2 cells with the learned potential PET-MAD, 64 runs (170 atoms): 3,289 to 6,056 s each on 4 vCPUs (AMD EPYC, Intel Xeon).", "r²SCAN relaxation, 127 runs (170 atoms): 133 to 1,243 s each on 16 vCPUs (AMD EPYC, Intel Xeon).", "HSE06 single point, 4 runs (170 atoms): 658 to 1,104 s each on 16 vCPUs (AMD EPYC, Intel Xeon)."]}